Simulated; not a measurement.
{"formula": "Fe3P", "space_group": "I-4", "property": "relaxed structure and ground state", "method": {"name": "r²SCAN", "program": "VASP 6.6.1", "in_general": "The crystal is relaxed with density functional theory in VASP, a plane-wave PAW code, using r²SCAN, a meta-GGA functional, with spin. DFT starts from a learned potential's guess (PET-MAD or PET-OMat) where that lies near the starting structure, and from the starting structure too where the guess goes far. A few collinear magnetic orders are tried wherever a moment survives, and the relaxation keeps the starting symmetry unless such an order lowers it. All this is at 0 K, for perfectly ordered crystals, without zero-point energy, spin–orbit coupling, a Hubbard U or long-range dispersion forces. VASP gives the energies, forces and stresses, and our own optimiser moves the atoms and the cell, with the stress corrected for the finite cutoff.", "caveats": ["In our tests r²SCAN made most magnetic metals' net moments too large, a few by over half. A weak moment can be several times too large, and even a large one may not be real.", "r²SCAN puts the magnetic metals Cr, Fe and Co too low in energy beside many of their compounds, so one that has been made can seem unstable, most of all where that element is among its competing phases. In our tests, the formation energies of CoSb, Co₂P, Zr₂Co, HfCo₂, FeGe, FeSi and Cr₃Si lay about 0.1 to 0.2 eV per atom above measured ones, but those of Pt's alloys with Cr or Fe (CrPt₃, FePt, FePt₃ and Fe₃Pt) lay about as far below."]}, "notes": ["r²SCAN puts the magnetic metals Cr, Fe and Co too low in energy beside many of their compounds, so one that has been made can seem unstable, most of all where that element is among its competing phases. In our tests, the formation energies of CoSb, Co₂P, Zr₂Co, HfCo₂, FeGe, FeSi and Cr₃Si lay about 0.1 to 0.2 eV per atom above measured ones, but those of Pt's alloys with Cr or Fe (CrPt₃, FePt, FePt₃ and Fe₃Pt) lay about as far below.", "In our tests r²SCAN made most magnetic metals' net moments too large, a few by over half. A weak moment can be several times too large, and even a large one may not be real."], "values": {"volume_Å3_per_atom": 11.33, "density_g_per_cm3": 7.27, "formation_energy_eV_per_atom": -0.262, "cohesive_energy_eV_per_atom": 4.61, "band_gap_eV": 0.0, "magnetic_order": "ferromagnetic", "net_spin_moment_μB_per_formula_unit": 6.94, "largest_atomic_spin_moment_μB": 2.67}, "structure": {"cell": {"a": 9.109, "c": 4.372}, "sites": [["Fe", "8g", 0.0129, 0.1418, 0.2467], ["Fe", "8g", 0.0852, 0.5993, 0.0123], ["Fe", "8g", 0.1847, 0.7125, 0.49], ["P", "8g", 0.0265, 0.2084, 0.7448]], "relaxed_in": "r²SCAN", "starting_structure": "a calculated one from the Materials Project", "before_relaxation": {"space_group": "I-4", "cell": {"a": 9.099, "c": 4.389}, "sites": [["Fe", "8g", 0.0269, 0.1384, 0.2481], ["Fe", "8g", 0.0817, 0.6032, 0.0112], ["Fe", "8g", 0.1709, 0.717, 0.4893], ["P", "8g", 0.0425, 0.2062, 0.7467]]}}, "notes_on_the_results": {"notes": ["Relaxed Fe₃P: space group I-4, 16 atoms in the primitive cell, 11.33 Å³ per atom, 7.27 g/cm³", "Neighbours: Fe1 has 4 P at 2.26 to 2.35 Å and 10 Fe at 2.48 to 2.88 Å. Fe2 has 2 P at 2.29 and 2.34 Å and 12 Fe at 2.38 to 2.85 Å. Fe3 has 3 P (1 at 2.27, 1 at 2.34 and 1 at 2.60 Å) and 10 Fe at 2.48 to 2.84 Å. P has 9 Fe at 2.26 to 2.60 Å.", "Formation energy: −0.262 eV per atom, from ferromagnetic bcc Fe (space group Im-3m) and black P (space group Cmce; measured enthalpies usually start from red P or else from white P, which lies higher).", "Magnetism: ferromagnetic, with a net moment of 6.94 μB per formula unit (μ₀M = 1.785 T). The moments within atomic spheres, whose radii are about 0.4 of each atom's shortest bond and so grow with it, are Fe1 1.98, Fe2 2.67, Fe3 2.60, P −0.08 μB.", "This is the lowest state found from 24 collinear starts. On the structure relaxed from parallel spins, rougher runs with fewer k-points give the states these energies in meV per Fe, by the share of pairs that are opposed: parallel, 0; none of Fe1–Fe3 at 2.48 Å, none of Fe2–Fe3 at 2.50 Å, all of Fe3–Fe3 at 2.58 Å and none of Fe1–Fe3 at 2.62 Å, +92; all of Fe1–Fe3 at 2.48 Å, none of Fe2–Fe3 at 2.50 Å, none of Fe3–Fe3 at 2.58 Å and all of Fe1–Fe3 at 2.62 Å, +132. With each relaxed and with the full k-points, the best other state lies 48 meV per Fe higher. The list leaves out further states, from +149 up.", "Band gap (r²SCAN): none, so it is a metal. The density of states at the Fermi level, averaged over about 0.1 eV, is 0.49 per eV per atom. Its spin polarisation is 37%, in favour of the minority spin."]}, "run_times": {"this_calculation": ["VASP, r²SCAN single point, 2 runs (16 atoms, light settings): 8.3 min (24 k-points, spin-polarised) and 12 min (160 k-points) on 4 vCPUs (AMD EPYC).", "VASP, r²SCAN single point, 25 runs (spin-polarised): from 7.2 min (16 atoms, 160 k-points, light settings) to 53 min (32 atoms, 80 k-points, light settings) on 16 vCPUs, summing to 9.0 h.", "The learned potential PET-OMat, finite-difference Hessian to precondition DFT's relaxation, 4 runs: from 9 s (16 atoms) to 18 s (32 atoms) on 4 vCPUs (AMD EPYC), summing to 55 s.", "VASP, r²SCAN relaxation (16 atoms, 160 k-points, spin-polarised, 13 steps): 83 min on 16 vCPUs (AMD EPYC).", "VASP, r²SCAN relaxation, 3 runs (32 atoms, spin-polarised): from 38 min (60 k-points, 2 steps) to 2.8 h (72 k-points, 9 steps) on 32 vCPUs, summing to 4.9 h.", "VASP, r²SCAN single point with band energies (16 atoms, 320 k-points, bands at 101 k-points, spin-polarised): 24 min on 32 vCPUs (AMD EPYC).", "Together these used 339 vCPU-hours."]}}